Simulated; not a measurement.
{"formula": "YSc2ZrN4", "space_group": "P2/m", "property": "optical response and colour of a metal", "method": {"name": "r²SCAN", "program": "dft", "known_error": "In our tests on 21 metals, its reflectance near 633 nm missed the measured one by 4 percentage points in the median, but by 19 to 28 in copper, TiN and AuAl₂, and in an earlier test by 38 in VN."}, "notes": ["The spectrum is that of independent particles, without local fields or spin–orbit coupling. The free electrons' damping isn't calculated, but taken as 0.1 eV. The transitions between bands are smeared by 0.1 eV, and their lifetimes, which would smooth peaks and dips, are left out.", "A reflectance is a flat surface's at normal incidence, and the colour is that of its mirror reflection in daylight. They and ε are means over polarisations. The film is free-standing and has that mean ε, and the sunlight is AM1.5G. The sphere is far smaller than the wavelength, and a value for a range is a mean over photon energy. The dip is the lowest clear local minimum from 390 to 750 nm, and its place is only rough.", "The lowest plasmon is taken as the first energy at which ε₁ rises through zero with an ε₂ under 2, or under 5 if that zero is sharp. The strongest peak of energy loss can lie far higher."], "structure": {"cell": {"a": 5.633, "b": 3.265, "c": 5.673, "beta": 109.44}, "sites": [["Y", "1a", 0, 0, 0], ["Sc", "1e", 0.5, 0.5, 0], ["Sc", "1g", 0.5, 0, 0.5], ["Zr", "1f", 0, 0.5, 0.5], ["N", "2m", 0.253, 0, 0.7423], ["N", "2n", 0.2582, 0.5, 0.2634]], "relaxed_in": "r²SCAN", "starting_structure": "a calculated one from the Alexandria database"}, "values": {"unscreened_plasma_energy_of_free_electrons_eV": 4.91, "least_unscreened_plasma_energy_over_polarisations_eV": 4.79, "polarisation_of_plasmon_and_onset": "none, as they are those of the mean ε", "lowest_plasmon_eV": 1.77, "interband_onset_eV": null, "width_of_clear_window_above_plasmon_eV": 0.77, "reflectance_percent": {"450 nm": 23, "550 nm": 12, "633 nm": 3, "650 nm": 2}, "permittivity_at_633_nm": {"ε1": 1.8, "ε2": 0.46}, "dip_in_reflectance": {"wavelength_nm": 660, "reflectance_percent": 1}, "interband_ε2": {"0.5 eV": 0.28, "0.75 eV": 0.12, "1 eV": 2.5, "1.25 eV": 0.67, "1.5 eV": 0.3, "2 eV": 0.13, "3 eV": 4.3, "5 eV": 5.1}, "colour_CIELAB": {"L*": 40, "a*": -8, "b*": -25, "C*": 27}, "sunlight_absorbed_by_an_opaque_piece_percent": 51, "daylight_through_a_10_nm_film_percent": 92, "width_of_hyperbolic_range_eV": 0.0, "absorption_of_a_small_sphere_in_water_um2_per_um3": {"400 to 700 nm": 4.4, "700 to 1350 nm": 32}, "mean_interband_ε2_from_800_to_2500_nm": 0.78}, "ground_state": {"method": "r²SCAN", "program": "dft", "energy_above_hull_meV_per_atom": 44, "magnetic_order": "none"}, "notes_on_the_results": {"notes": ["The free electrons' plasma energy is 4.91 eV (5.0 at 54° from c, 5.0 along b and 4.8 at 35° from a). With the transitions between bands, the lowest plasmon lies at 1.77 eV, where the mean ε₁ rises through zero and ε₂, with the free electrons' part, is 0.61.", "Up to 8 eV, the mean ε₂ of the transitions between bands has local peaks of 2.5 at 1.0 eV and 5.7 at 3.4 eV. It is already over 1 at 0.3 eV, the lowest energy that is looked at, so no onset is given. But it falls under 1 higher up. Counting only energies below 5 eV, it stays there longest from 1.17 eV, and that stretch ends at 2.53 eV. It stays under 1 from the plasmon up to 2.53 eV, which is a clear window of 0.77 eV.", "Between 0.5 and 5 eV, a small sphere of it in water absorbs with its most prominent peak at 1.50 eV, where its cross-section for each volume is 167 μm² per μm³ and ε is −3.4 + 0.78i for the polarisation that absorbs most. The sphere's plasmon needs ε₁ near −3.5 and a small ε₂."]}, "run_times": {"this_property": ["r²SCAN single point with independent-particle optics (8 atoms, 616 k-points, 308-point k-mesh for the optics, 86 bands, k·p interpolation between the k-points): 2.4 min on 4 vCPUs (Intel Xeon)."]}}